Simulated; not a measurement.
{"formula": "CsErZnSe3", "space_group": "Cmcm", "property": "point defect", "of": {"defect": "Mg on Er's site"}, "method": {"name": "HSE06 supercell at one k-point, with the atoms held where r²SCAN+rVV10 left them after a search in PBEsol, and corrected for its size", "program": "VASP 6.6.1, with our DFT code for the band gap and the permittivities, and pydefect 0.10.1 for the correction", "known_error": "Only two deep acceptors' levels were checked, which were 0.06 and 0.13 eV deeper than measured; it binds localised holes less deeply than our study in r²SCAN, by up to 2 eV in the widest gaps."}, "notes": ["Charges from +1 to −1 were calculated, in a supercell of 48 atoms whose images lie 10.0 Å apart. There, at one mean-value k-point, away from Γ, VASP relaxed nine defect structures with PBEsol, and then, with r²SCAN+rVV10, the best at each charge that the defect held. A relaxation stops, often at its first step in the second functional, once it is predicted to gain under 4 meV more in the first or 8 meV in the second, and that gain is counted. One that runs out of steps may have up to 50 meV left. The size correction (after Kumagai and Oba) uses a static permittivity of 6.7 to 12.3 by axis.", "This Mg has no valence electron left to give once the defect's charge is −1, so at +1 the further holes are on the host's atoms. Only the nearest neighbours are listed, so longer bonds may be left out.", "The remaining notes are on the crystal's structure and ground state.", "Er is calculated as trivalent, with its 4f electrons held in the core, so their moment and levels are left out. Its PAW file is pslibrary's, regenerated with an added f projector that was set by agreement with VASP.", "The gap in r²SCAN+rVV10 is usually too narrow, but the 4f levels that are left out, above all Pr's and Tb's, can really lie inside a wide gap, and make the real one narrower still."], "caution": "Some of these results are doubtful; see the notes after them.", "structure": {"cell": {"a": 4.092, "b": 15.799, "c": 10.8}, "sites": [["Cs", "4c", 0, 0.2587, 0.25], ["Er", "4a", 0, 0, 0], ["Zn", "4c", 0, 0.5407, 0.25], ["Se", "4c", 0, 0.946, 0.25], ["Se", "8f", 0, 0.3817, 0.5564]], "relaxed_in": "r²SCAN+rVV10", "starting_structure": "a measured one from the Crystallography Open Database"}, "values": {"host_band_gap_eV": 3.05, "stable_charges": null, "transition_levels": [{"charges": "+1/-1", "above_valence_band_eV": null, "below_conduction_band_eV": null}]}, "ground_state": {"method": "r²SCAN+rVV10", "program": "our DFT code", "energy_above_hull_meV_per_atom": 0, "magnetic_order_without_4f_moments": "none"}, "notes_on_the_results": {"notes": ["VASP then ran HSE06 on four of the defect's structures and on the perfect cell, with the atoms held. Those are the states that were stable in r²SCAN or might become so, and the hybrid hasn't tested any other charge. The valence-band top is the perfect cell's highest level, moved by r²SCAN's step from its k-point to the true top, and the gap of 3.0 eV is HSE06's by our DFT code. The 4f electrons of Er are held in the core, so any band edge, level or trapping that they would bring is left out.", "As the Fermi level rises through the gap, the defect's charge seems to go from +1 to −1. (+1/−1) isn't settled: at a charge of 0, the study in r²SCAN, with self-interaction taken out, traps its hole, and the hybrid binds it less than that study does, and by under 0.6 eV if at all, on a structure from that study. Whatever that state's energy, the charges +1 and −1 cross 0.46 eV above the valence-band top and 2.59 eV below the conduction-band bottom, so the acceptor level is at least that deep. The charge of +1 may not be stable at all, since the state at a charge of 0 may lie lower.", "Counting from the valence-band top, the study from r²SCAN+rVV10's energies, in the same gap, has (0/−1) at 0.65 eV. That study's energy at a charge of 0 isn't plain r²SCAN's, whose self-interaction tends to spread a carrier. The trapped hole's energy is taken from its orbital, as calculated in the same structure without that carrier.", "At a charge of −1, it has 6 Se at 2.78 to 2.82 Å and 4 Zn at 3.43 Å, where Er had 6 Se at 2.84 Å and 4 Zn at 3.45 Å. At a charge of +1, it has 6 Se at 2.55 to 2.85 Å and 2 Zn at 3.20 Å, where Er had 6 Se at 2.84 Å and 4 Zn at 3.45 Å (of which 2 Zn are now 3.78 Å away), and lies 0.6 Å off the site, and 2 Se atoms have moved 0.8 Å towards the defect's site, and two Se have formed a bond of 2.43 Å.", "With self-interaction taken out, the study in r²SCAN traps a hole 0.65 eV from the valence-band top, at a charge of 0. Methods can differ by half an eV or more on such a carrier, even on one structure.", "These further numbers aren't settled. A state at a charge of 0 isn't counted, since a carrier is bound less than in r²SCAN with its self-interaction taken out. If it is counted, then by HSE06's own states, at +1, 0 and −1, the metastable (0/−1) lies 0.34 eV above the valence-band top.", "No starting structure put a second hole into the first one's distortion, so a state with two may lie lower than any here, which would deepen its level or add one.", "HSE06 often makes so wide a gap too narrow, by a few tenths of an eV or, in the widest, by over 2 eV, so levels may lie further from one edge or both than is given, and one just inside the true gap may be missed."]}, "run_times": {"this_property": ["Our DFT code, r²SCAN single point, 2 runs (12 atoms): 16 s (48 k-points) and 25 s (120 k-points) on 4 vCPUs (Intel Xeon).", "Our DFT code, r²SCAN single point with band energies (12 atoms, 48 k-points, bands at 49 k-points): 9 s on 16 vCPUs (AMD EPYC).", "Our DFT code, r²SCAN single point with band energies (12 atoms, 48 k-points, bands at 8 k-points): 17 s on 4 vCPUs (Intel Xeon).", "Our DFT code, HSE06 single point with band energies (12 atoms, 48 k-points, bands at 1 k-point): 5.4 min on 16 vCPUs (Intel Xeon).", "Our DFT code, r²SCAN single point with band energies (12 atoms, 81 k-points, bands at 4 k-points): 59 s on 4 vCPUs (Intel Xeon).", "Our DFT code, r²SCAN DFPT Γ-point phonons, permittivity and Born charges with their ground state (12 atoms, 81 k-points, 768-point k-mesh for the field's response in a reduced basis): 32 min on 16 vCPUs (Intel Xeon).", "pydefect, finite-size charge corrections, 15 runs: 2 to 3 s each on 4 vCPUs (AMD EPYC), summing to 35 s.", "Its runs, timed or not, include those on the perfect crystal, and the semilocal search for the defect's structures."]}}